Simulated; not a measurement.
{"formula": "BeGeP2", "space_group": "I-42d", "property": "point defect", "of": {"defect": "C on P's site"}, "method": {"name": "HSE06 supercell at one k-point, with the atoms held where r²SCAN left them after a search in PBEsol, and corrected for its size", "program": "VASP 6.6.1, with our DFT code for the band gap and the permittivities, and pydefect 0.10.1 for the correction", "known_error": "Only two deep acceptors' levels were checked, which were 0.06 and 0.13 eV deeper than measured."}, "notes": ["Charges from +1 to −1 were calculated, in a supercell of 48 atoms whose images lie 9.7 Å apart. There, at one mean-value k-point, away from Γ, VASP relaxed eight defect structures with PBEsol, and then, with r²SCAN, the best at each charge that the defect held. A relaxation stops, often at its first step in the second functional, once it is predicted to gain under 4 meV more in the first or 8 meV in the second, and that gain is counted. One that runs out of steps may have up to 50 meV left. The size correction (after Kumagai and Oba) uses a static permittivity of 10.6 to 10.9 by axis.", "Only the nearest neighbours are listed, so longer bonds may be left out.", "A shallow level's depth isn't the hybrid's own, since the model takes its mass and permittivity from the study in r²SCAN.", "The remaining notes are on the crystal's structure and ground state.", "The gap in r²SCAN is typically 20 to 30% too narrow, by our tests."], "caution": "Some of these results are doubtful; see the notes after them.", "values": {"host_band_gap_eV": 1.62, "stable_charges": [0, -1], "transition_levels": [{"charges": "0/-1", "above_valence_band_eV": 0.06, "below_conduction_band_eV": 1.56, "kind": "shallow acceptor"}]}, "structure": {"cell": {"a": 5.185, "c": 10.399}, "sites": [["Be", "4a", 0, 0, 0], ["Ge", "4b", 0, 0, 0.5], ["P", "8d", 0.2245, 0.25, 0.125]], "relaxed_in": "r²SCAN", "starting_structure": "a calculated one from the Materials Project"}, "ground_state": {"method": "r²SCAN", "program": "our DFT code", "energy_above_hull_meV_per_atom": 0, "magnetic_order": "none"}, "notes_on_the_results": {"notes": ["VASP then ran HSE06 on two of the defect's structures and on the perfect cell, with the atoms held. Those are the states that were stable in r²SCAN or might become so, and the hybrid hasn't tested any other charge. The valence-band top is the perfect cell's highest level, moved by r²SCAN's step from its k-point to the true top, and the gap of 1.6 eV is HSE06's by our DFT code.", "As the Fermi level rises through the gap, the defect's charge goes from 0 to −1. (0/−1) is shallow: no deeper state of its hole was found, and a hydrogen-like model with a calculated band mass of 0.46 free-electron masses binds it by roughly 0.055 eV. No positive state was found to be stable in the gap.", "Counting from the valence-band top, the study from r²SCAN's energies, in the same gap, has (0/−1) shallow, about 0.055 eV from the valence-band top by a hydrogen-like model.", "At a charge of −1, it has 2 Be at 1.85 Å and 2 Ge at 1.99 Å, where P had 2 Be at 2.17 Å and 2 Ge at 2.33 Å.", "In HSE06 some of the charge is in a band at a charge of 0, so that state is left out.", "These further numbers aren't settled. A state at a charge of 0 isn't counted, since some of the charge is in a band. If it is counted, then by HSE06's own states, at 0 and −1, (0/−1) lies 0.11 eV inside the valence band. The energy of so spread a hole depends on the cell. At its one k-point, the perfect crystal's highest filled level lies 0.57 eV below the valence-band top, and the hole gains up to 0.16 eV by exchange with itself."]}, "run_times": {"this_property": ["Our DFT code, r²SCAN single point (8 atoms, 75 k-points): 6 s on 4 vCPUs (AMD EPYC).", "Our DFT code, HSE06 single point with band energies (8 atoms, 147 k-points, bands at 1 k-point): 7.2 min on 16 vCPUs (AMD EPYC).", "Our DFT code, r²SCAN single point with band energies (8 atoms, 147 k-points, bands at 4 k-points): 7 s on 4 vCPUs (AMD EPYC).", "Our DFT code, r²SCAN DFPT Γ-point phonons, permittivity and Born charges with their ground state (8 atoms, 147 k-points, further k-points of its own for the field's response): 70 s on 4 vCPUs (Intel Xeon Platinum 8488C).", "pydefect, finite-size charge corrections, 8 runs: 2 to 3 s each on 4 vCPUs (AMD EPYC), summing to 19 s.", "Its runs, timed or not, include those on the perfect crystal, and the semilocal search for the defect's structures."]}}